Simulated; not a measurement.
{"formula": "Cr8Rh", "space_group": "I4/mmm", "property": "altermagnetism and spin splitting", "method": {"name": "r²SCAN", "program": "dft", "known_error": "Its classing of a given order agreed with a second analysis for all 137 antiferromagnets in our tests, so it is as sure as the calculated order and structure."}, "notes": ["The remaining notes are on the crystal's structure and ground state.", "r²SCAN puts the magnetic metals Cr, Fe and Co too low in energy beside many of their compounds, so one that has been made can seem unstable, most of all where that element is among its competing phases.", "r²SCAN can give a metal moments that are too large, or that the real one lacks, and can choose the wrong order.", "r²SCAN's large moments on Cr made several metals' volumes over 5% too large in our tests."], "structure": {"cell": {"a": 8.921, "c": 2.986}, "sites": [["Cr", "8h", 0.3302, 0.3302, 0], ["Cr", "8i", 0.3324, 0, 0], ["Rh", "2a", 0, 0, 0]], "relaxed_in": "r²SCAN", "starting_structure": "a calculated one from the Alexandria database"}, "values": {"is_altermagnet": false, "largest_spin_moment_within_a_sphere_μB": 2.61, "best_other_order_less_best_altermagnet_meV_per_magnetic_atom": -408}, "ground_state": {"method": "r²SCAN", "program": "dft", "energy_above_hull_meV_per_atom": 54, "magnetic_order": "antiferromagnetic"}, "notes_on_the_results": {"notes": ["In the calculated order, spins are opposed in all of the Cr1–Cr1 pairs at 2.51 Å and in all of the Cr1–Cr2 pairs at 2.57 Å. An element's sites are numbered as they come in the structure. The real crystal's pattern can be another.", "It isn't an altermagnet, since a translation takes one spin's atoms to the other's, which makes the two spins' bands the same at every k-point. Of the orders that were searched, the best altermagnet lies 408 meV per Cr higher. That compares the best order of each sort on the structure and k-points of the search's rougher runs, and so leaves out what each gains by relaxing."]}}